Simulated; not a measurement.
{"material": "amorphous SiO₂/largely crystalline HfO₂ with an oxide layer of 75% Ga and 25% Sc", "family": "dipole layers between amorphous silica and largely crystalline hafnia", "design": {"dopant": "Sc", "codopant": "Ga", "share": 75}, "added_cations_1e14_per_cm2": {"Ga": 5.44, "Sc": 1.81}, "method": "Learned potentials made this structure. NEP89 quenched the two films, and PET-MAD relaxed them, and then, with every mass set to 25 u, melted the middle of the stack at 5000 K, held it at 3200 K for 4.5 ps, cooled it to 1400 K in 9 ps and then to 100 K, and relaxed it. r²SCAN at 500 eV (PAW, Γ point, dipole correction) then relaxed it for up to 12 steps, towards 0.12 eV/Å. Atoms tagged 0 stayed where the potentials put them, and those tagged 2 moved as one body. The undoped stacks' and crystalline oxides' values were calculated beforehand in the DFT code, with the same PAW files. A threshold shift is the vacuum step of a blank, which is the same stack with a layer of HfO₂, less this stack's.", "check_against_measurements": "This method missed its check: for six elements, differences between mean shifts were 0.32 V off, where 0.25 was allowed and predicting no change gives 0.44. That supports a large change's direction, and not its size. The other quantities are unchecked. No measured shift was compared for Ga. Measured with Sc alone, in other stacks: −0.05 V for a whole film of its oxide, with fixed charge taken out (Adachi et al., ECS Transactions 11(4), 157, 2007).", "limits": "There is no silicon channel, gate metal or fixed charge, and the layer was put at the interface by hand. The potentials have no explicit long-range electrostatics. PET-MAD's energies favour large dipoles more than r²SCAN's do, so it probably exaggerates differences between layers. The slab's free faces can set its gap. The melt's height is fixed by an assumed volume for each oxide, which the added thickness mostly repeats.", "note": "This is one small glass. Its step scatters from glass to glass by 0.6 to 1.2 V, depending on the layer, so only the mean of many is a prediction. A state's shares are as the DFT code divides it among the atoms, and another division would give other shares.", "zero_of_the_shifts": "The blank only adds HfO₂ to HfO₂, which should shift nothing, yet its vacuum step lies 0.26 ± 0.05 V from that of the stack with no layer, for an unknown cause. So the zero of these shifts is unsure by about that much, and those from the blank were mostly more negative than the measured ones.", "threshold_shift_of_all_cells_V": {"mean": 0.043, "standard_error": 0.068, "cells": 127, "mean_from_the_stack_with_no_layer": 0.308}, "r2SCAN": {"vacuum_step_hafnia_less_silica_eV": -1.966, "slab_gap_eV": 3.98, "highest_filled_state_shares": {"O": 0.94, "Si": 0.02, "Hf": 0.01, "Ga": 0.01, "Sc": 0.02}, "lowest_empty_state_shares": {"O": 0.54, "Si": 0.02, "Hf": 0.2, "Ga": 0.24, "Sc": 0.0}, "threshold_shift_V": 1.192, "largest_force_left_eV_per_angstrom": 0.101, "dopants": {"Ga": {"effective_coordination_number": 4.49, "oxygen_bond_angstrom": 1.919, "share_of_its_oxygens_on_Si": 0.38, "share_of_its_oxygens_on_Hf": 0.62}, "Sc": {"effective_coordination_number": 4.54, "oxygen_bond_angstrom": 2.046, "share_of_its_oxygens_on_Si": 0.5, "share_of_its_oxygens_on_Hf": 0.38}}, "Si_O_Si_bridges": 41, "oxygens_on_one_Si": 14, "O_O_bonds": 0}, "structure_from_the_learned_potentials": {"cell_angstrom": [10.5, 10.5, 28.0], "elements": "O O O O O O Si O O O O Si O Si O O O O O O Si Si O O O Si O O Si Si O O Si O O O Si Si O O O Si O Si O Si O O O O O Si Si Si O O Si Si O Si O Si O Si O O O Si O O O Si O O O Hf O O O Hf Hf Hf O O O Hf Hf O O O O O O O O O O O Hf O O Hf O Hf O Hf O O Hf Hf O O Hf O O Hf Hf Hf O O O O O Hf Hf Hf O O O O O O Hf O O O Hf Hf O O Hf Hf O O O O Ga O Ga Ga O O O O Sc O Ga O Sc O O Ga O Ga", "tags": "10001101011011010100010001101011110100110100101110011000110110110010001012112222121121221212222111111221211221212112211222212111121221121112221211111111111111111111", "positions_angstrom": [[0.528, 5.486, 12.797], [0.661, 9.747, 8.039], [6.392, 0.08, 5.774], [7.056, 6.276, 7.664], [8.901, 1.112, 11.787], [6.663, 4.546, 9.768], [3.548, 4.322, 8.286], [2.845, 1.452, 12.794], [1.014, 5.761, 5.416], [1.031, 9.89, 10.501], [7.721, 9.271, 14.807], [2.032, 4.522, 5.715], [2.59, 8.111, 9.229], [7.331, 9.532, 9.653], [0.21, 8.219, 5.921], [8.66, 2.272, 9.395], [8.786, 9.761, 6.764], [3.656, 5.615, 9.252], [6.623, 9.384, 8.189], [3.448, 2.837, 8.933], [7.683, 5.137, 8.595], [6.143, 9.333, 14.483], [4.848, 4.446, 7.317], [6.923, 8.059, 5.839], [3.56, 4.6, 5.064], [10.206, 6.267, 9.382], [4.92, 4.471, 11.932], [0.083, 6.417, 7.828], [1.886, 9.595, 9.137], [8.781, 2.547, 7.789], [4.806, 10.185, 11.642], [2.352, 6.296, 11.31], [10.161, 9.025, 10.745], [5.712, 0.386, 14.268], [0.452, 0.403, 5.661], [1.864, 3.575, 11.544], [10.4, 6.648, 6.218], [6.131, 1.59, 6.342], [0.483, 5.01, 10.021], [8.346, 6.862, 13.764], [1.228, 3.154, 5.266], [1.28, 5.084, 11.423], [7.602, 1.926, 6.901], [0.953, 1.858, 6.227], [0.068, 7.534, 10.282], [5.069, 4.354, 5.71], [8.652, 5.992, 9.559], [6.923, 0.529, 10.054], [6.692, 2.566, 11.411], [2.431, 1.623, 6.837], [10.278, 2.245, 7.281], [1.878, 2.71, 12.913], [7.871, 1.652, 10.686], [3.51, 1.493, 8.029], [5.62, 2.829, 5.39], [5.017, 1.381, 7.495], [5.397, 8.707, 11.644], [6.405, 4.206, 11.373], [8.871, 6.285, 5.731], [3.274, 6.919, 10.146], [0.353, 2.495, 13.493], [7.275, 6.494, 6.073], [4.474, 7.569, 10.976], [7.547, 5.504, 13.927], [2.263, 4.556, 7.327], [8.531, 4.134, 7.657], [8.948, 9.442, 9.74], [10.399, 9.663, 6.594], [6.222, 5.468, 5.318], [3.064, 0.186, 8.838], [9.804, 9.02, 12.317], [7.186, 9.444, 6.653], [5.825, 1.081, 17.105], [4.062, 10.236, 22.924], [2.222, 6.834, 17.236], [9.112, 7.995, 18.754], [9.298, 2.59, 20.923], [7.558, 7.796, 22.879], [7.564, 10.239, 22.927], [5.809, 3.837, 22.507], [5.973, 2.536, 18.662], [7.561, 1.179, 21.402], [10.267, 10.366, 14.717], [7.57, 1.344, 19.302], [4.06, 2.544, 22.874], [9.754, 3.239, 15.589], [4.064, 6.424, 21.401], [9.311, 0.06, 21.113], [3.452, 6.303, 14.224], [4.059, 4.987, 22.932], [0.557, 7.182, 19.279], [2.304, 2.583, 20.922], [0.564, 4.983, 22.937], [9.306, 7.837, 20.921], [5.813, 0.061, 21.11], [0.957, 2.21, 16.007], [7.557, 3.863, 19.089], [9.441, 4.028, 17.455], [2.457, 2.546, 18.823], [7.502, 6.481, 19.185], [10.055, 9.32, 17.682], [5.814, 9.089, 22.499], [5.807, 2.587, 20.919], [3.659, 5.279, 17.824], [7.559, 4.988, 22.936], [9.158, 2.476, 18.799], [1.921, 4.224, 18.001], [0.554, 2.541, 22.877], [9.308, 3.838, 22.511], [5.854, 7.804, 18.779], [5.813, 5.308, 21.117], [4.106, 1.199, 19.227], [7.561, 6.427, 21.407], [3.911, 6.703, 19.303], [5.566, 6.409, 17.183], [2.315, 9.086, 22.499], [0.565, 6.421, 21.404], [0.326, 0.277, 16.623], [0.84, 4.853, 15.587], [2.32, 7.833, 20.915], [7.554, 2.545, 22.88], [4.068, 7.794, 22.872], [9.313, 5.311, 21.124], [2.286, 8.143, 18.746], [4.061, 1.175, 21.399], [9.436, 8.42, 14.134], [9.233, 6.644, 17.215], [4.303, 3.763, 18.944], [0.596, 1.658, 19.162], [0.57, 7.792, 22.871], [9.279, 1.536, 16.999], [2.313, 5.305, 21.114], [9.312, 9.09, 22.504], [4.261, 9.059, 18.614], [2.113, 9.862, 17.455], [0.562, 10.232, 22.93], [7.679, 5.102, 17.491], [4.103, 0.162, 17.419], [3.15, 1.91, 16.993], [2.309, 0.057, 21.111], [0.56, 1.173, 21.404], [2.31, 3.837, 22.507], [6.492, 3.535, 16.901], [5.814, 7.836, 20.915], [7.492, 4.786, 12.466], [5.156, 8.717, 15.695], [2.389, 3.404, 15.878], [5.97, 5.718, 14.406], [9.568, 1.148, 13.453], [4.452, 4.547, 13.786], [2.608, 3.744, 13.993], [5.758, 8.368, 13.214], [5.272, 2.886, 14.09], [8.254, 4.739, 15.215], [6.485, 2.078, 15.367], [3.889, 4.519, 16.039], [1.599, 5.99, 14.17], [8.402, 2.1, 14.567], [4.8, 1.367, 12.643], [7.353, 8.967, 18.52], [6.762, 8.534, 10.768], [4.869, 6.892, 15.356], [0.539, 7.415, 15.001], [0.463, 6.39, 16.612]]}, "structure_after_r2SCAN": {"cell_angstrom": [10.5, 10.5, 28.0], "elements": "O O O O O O Si O O O O Si O Si O O O O O O Si Si O O O Si O O Si Si O O Si O O O Si Si O O O Si O Si O Si O O O O O Si Si Si O O Si Si O Si O Si O Si O O O Si O O O Si O O O Hf O O O Hf Hf Hf O O O Hf Hf O O O O O O O O O O O Hf O O Hf O Hf O Hf O O Hf Hf O O Hf O O Hf Hf Hf O O O O O Hf Hf Hf O O O O O O Hf O O O Hf Hf O O Hf Hf O O O O Ga O Ga Ga O O O O Sc O Ga O Sc O O Ga O Ga", "tags": "10001101011011010100010001101011110100110100101110011000110110110010001012112222121121221212222111111221211221212112211222212111121221121112221211111111111111111111", "positions_angstrom": [[0.547, 5.321, 12.718], [0.661, 9.747, 8.039], [6.392, 0.08, 5.774], [7.056, 6.276, 7.664], [9.005, 1.055, 11.668], [6.653, 4.479, 9.684], [3.548, 4.322, 8.286], [3.024, 1.415, 12.552], [1.014, 5.761, 5.416], [1.03, 9.884, 10.488], [7.852, 9.148, 14.809], [2.032, 4.522, 5.715], [2.618, 8.12, 9.26], [7.331, 9.471, 9.651], [0.21, 8.219, 5.921], [8.664, 2.23, 9.367], [8.786, 9.761, 6.764], [3.657, 5.614, 9.241], [6.623, 9.384, 8.189], [3.448, 2.837, 8.933], [7.683, 5.137, 8.595], [6.324, 9.36, 14.39], [4.848, 4.446, 7.317], [6.923, 8.059, 5.839], [3.56, 4.6, 5.064], [10.182, 6.26, 9.371], [4.984, 4.456, 11.831], [0.083, 6.417, 7.828], [1.893, 9.594, 9.13], [8.781, 2.547, 7.789], [4.81, 10.044, 11.604], [2.303, 6.258, 11.274], [10.167, 9.01, 10.712], [6.025, 0.379, 13.989], [0.452, 0.403, 5.661], [1.924, 3.513, 11.329], [10.4, 6.648, 6.218], [6.131, 1.59, 6.342], [0.446, 4.966, 9.942], [8.512, 6.833, 13.567], [1.228, 3.154, 5.266], [1.275, 4.995, 11.316], [7.602, 1.926, 6.901], [0.953, 1.858, 6.227], [0.075, 7.508, 10.292], [5.069, 4.354, 5.71], [8.627, 6.003, 9.572], [6.928, 0.453, 10.115], [6.728, 2.517, 11.35], [2.431, 1.623, 6.837], [10.278, 2.245, 7.281], [2.035, 2.645, 12.687], [7.914, 1.595, 10.65], [3.51, 1.493, 8.029], [5.62, 2.829, 5.39], [5.017, 1.381, 7.495], [5.42, 8.59, 11.632], [6.452, 4.161, 11.28], [8.871, 6.285, 5.731], [3.269, 6.895, 10.15], [0.534, 2.376, 13.305], [7.275, 6.494, 6.073], [4.488, 7.438, 11.032], [7.696, 5.481, 13.716], [2.263, 4.556, 7.327], [8.531, 4.134, 7.657], [8.946, 9.384, 9.704], [10.399, 9.663, 6.594], [6.222, 5.468, 5.318], [3.064, 0.186, 8.838], [9.82, 9.065, 12.289], [7.186, 9.444, 6.653], [6.064, 1.009, 16.794], [4.314, 10.107, 22.571], [2.542, 6.735, 16.911], [9.333, 7.918, 18.431], [9.551, 2.46, 20.569], [7.811, 7.667, 22.525], [7.817, 10.11, 22.573], [6.062, 3.708, 22.153], [6.204, 2.419, 18.348], [7.813, 1.05, 21.048], [10.463, 10.295, 14.597], [7.825, 1.245, 18.967], [4.312, 2.414, 22.52], [9.978, 3.194, 15.264], [4.317, 6.294, 21.047], [9.564, -0.07, 20.759], [3.578, 6.318, 14.013], [4.311, 4.858, 22.579], [0.807, 7.0, 18.878], [2.557, 2.454, 20.568], [0.817, 4.854, 22.583], [9.559, 7.708, 20.568], [6.066, -0.069, 20.756], [1.156, 2.179, 15.803], [7.798, 3.764, 18.778], [9.684, 3.99, 17.159], [2.749, 2.424, 18.458], [7.718, 6.38, 18.845], [10.307, 9.302, 17.5], [6.066, 8.959, 22.145], [6.06, 2.458, 20.565], [3.985, 5.193, 17.457], [7.812, 4.859, 22.583], [9.39, 2.409, 18.463], [2.233, 4.104, 17.607], [0.807, 2.412, 22.524], [9.561, 3.709, 22.158], [6.085, 7.73, 18.434], [6.065, 5.178, 20.763], [4.368, 1.102, 18.891], [7.814, 6.298, 21.053], [4.184, 6.584, 18.971], [5.734, 6.435, 16.802], [2.568, 8.956, 22.146], [0.818, 6.292, 21.05], [0.59, 0.27, 16.466], [1.039, 4.815, 15.353], [2.573, 7.703, 20.561], [7.806, 2.416, 22.526], [4.321, 7.665, 22.519], [9.565, 5.182, 20.771], [2.565, 8.033, 18.42], [4.314, 1.045, 21.046], [9.583, 8.358, 14.093], [9.429, 6.628, 16.853], [4.544, 3.669, 18.614], [0.854, 1.519, 18.76], [0.822, 7.662, 22.517], [9.462, 1.488, 16.687], [2.565, 5.176, 20.76], [9.565, 8.961, 22.151], [4.498, 8.985, 18.358], [2.375, 9.737, 17.172], [0.815, 10.103, 22.576], [7.925, 5.015, 17.188], [4.372, -0.008, 17.03], [3.391, 1.74, 16.632], [2.562, -0.072, 20.757], [0.813, 1.044, 21.05], [2.563, 3.708, 22.153], [6.654, 3.512, 16.629], [6.066, 7.707, 20.561], [7.616, 4.742, 12.274], [5.224, 8.878, 15.579], [2.58, 3.343, 15.63], [6.133, 5.708, 14.195], [9.765, 0.999, 13.284], [4.587, 4.482, 13.692], [2.742, 3.697, 13.75], [5.821, 8.279, 13.234], [5.424, 2.807, 13.864], [8.416, 4.668, 14.963], [6.708, 2.075, 15.105], [4.14, 4.394, 15.675], [1.738, 5.977, 13.939], [8.601, 2.058, 14.299], [4.979, 1.331, 12.416], [7.591, 8.883, 18.207], [6.777, 8.434, 10.746], [5.025, 7.011, 14.97], [0.741, 7.38, 14.815], [0.72, 6.306, 16.433]]}, "run_times": ["melt and quench of 2 cells with the learned potential PET-MAD, 64 runs (164 atoms): 2,055 to 5,384 s each on 4 vCPUs (AMD EPYC, Intel Xeon).", "r²SCAN relaxation, 128 runs (164 atoms): 103 to 858 s each on 16 vCPUs (AMD EPYC, Intel Xeon).", "HSE06 single point, 4 runs (164 atoms): 388 to 704 s each on 16 vCPUs (AMD EPYC, Intel Xeon)."]}